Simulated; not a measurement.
{"formula": "CaSi2O5", "space_group": "P-1", "property": "orbital make-up of the electronic states", "method": {"name": "r²SCAN, with Löwdin's projections of the states", "program": "our DFT code", "known_error": "In our tests on 61 crystals, our DFT code and VASP agreed within 0.05 eV on a centre and 1 point on a share nine times in ten, but another choice of orbitals often changes a share by 10 to 60% of itself, and typically moves a centre by 0.1 eV, or by 0.3 for an early metal's d and 0.7 for a metal's p."}, "notes": ["Our DFT code projects the states on free atoms' orbitals, made orthogonal by Löwdin's method, and our own script averages over energy, so counts and shares are approximate.", "A shell's centre is the mean energy of the middle 80% of its filled states, over all its element's atoms, and its marks are the means around their 10% and 90% points. Its count includes its share of the bonds, so a formally empty shell has one too.", "What a shell has below the lowest energy that is counted, as in the 2s bands of N, O and F, is left out, so its count can be short.", "Energies are from the valence-band top, and states are counted down to −12 eV. A shell may have gaps between its marks, so its centre is a mean and needn't be a level. Weight in a distant band can pull a mark far out, and the centre too.", "The shares of the highest filled and the lowest empty state are means over any states that are degenerate with them. Those within 0.3 eV can differ, since a flatter band nearby can outweigh that state.", "The empty d shell of Ca is projected on for the shares, and not for the counts.", "The d shell of Ca is wide enough to take in part of the neighbours' states, so its weight in the filled states can be too high.", "The remaining notes are on the crystal's structure and ground state.", "The measured crystal that matches it was made under high pressure, and may be only metastable at normal pressure.", "The gap in r²SCAN is typically 20 to 30% too narrow, by our tests."], "caution": "Some of these results are doubtful; see the notes after them.", "structure": {"cell": {"a": 6.52, "b": 7.243, "c": 7.55, "alpha": 69.52, "beta": 81.63, "gamma": 84.79}, "sites": [["Ca", "2i", 0.113, 0.5291, 0.2135], ["Ca", "2i", 0.3181, 0.9587, 0.3202], ["Si", "1a", 0, 0, 0], ["Si", "1h", 0.5, 0.5, 0.5], ["Si", "2i", 0.158, 0.1841, 0.5785], ["Si", "2i", 0.3, 0.7468, 0.778], ["Si", "2i", 0.3739, 0.3016, 0.93], ["O", "2i", 0.0251, 0.8478, 0.2418], ["O", "2i", 0.0696, 0.199, 0.3869], ["O", "2i", 0.1204, 0.8054, 0.9339], ["O", "2i", 0.2167, 0.4961, 0.9002], ["O", "2i", 0.2496, 0.3998, 0.5386], ["O", "2i", 0.2536, 0.1003, 0.9853], ["O", "2i", 0.3263, 0.9984, 0.6338], ["O", "2i", 0.3846, 0.6893, 0.5809], ["O", "2i", 0.4499, 0.6573, 0.2553], ["O", "2i", 0.4778, 0.2761, 0.1231]], "relaxed_in": "r²SCAN", "starting_structure": "a measured one from the Crystallography Open Database"}, "values": {"filled_shells": {"Si 3p": {"electrons_per_atom": 0.9, "centre_eV": -5.2, "lower_mark_eV": -7.4, "upper_mark_eV": -2.4}, "O 2p": {"electrons_per_atom": 5.2, "centre_eV": -2.96, "lower_mark_eV": -6.6, "upper_mark_eV": -0.7}}, "shares_within_0.3_eV_of_the_valence_band_top_percent": {"O 2p": 96, "Ca 3d": 1, "Si 3p": 1, "the rest": 2}, "shares_within_0.3_eV_of_the_conduction_band_bottom_percent": {"Ca 3d": 8, "O 2p": 4, "Si 3p": 3, "the rest": 84}, "shares_of_the_highest_filled_state_percent": {"O 2p": 96, "Ca 3d": 1, "Si 3p": 1, "the rest": 2}, "shares_of_the_lowest_empty_state_percent": {"Ca 3d": 7, "Si 3p": 3, "O 2p": 2, "the rest": 88}}, "ground_state": {"method": "r²SCAN", "program": "our DFT code", "energy_above_hull_meV_per_atom": 62, "magnetic_order": "none"}, "notes_on_the_results": {"notes": ["The rest of the states lies in shells that aren't named, such as most elements' outer s, or in no orbital, as between the atoms. At the conduction-band bottom it is so large that the named shells are a poor description. Most metals' empty p shells aren't projected on, so their neighbours' counts and shares take in part of that weight."]}, "run_times": {"this_property": ["Our DFT code, r²SCAN single point with density of states, 2 runs (32 atoms, 4×4×4 k-mesh, 576-point k-mesh for the density of states): 99 s to 1.8 min each on 16 vCPUs.", "Of these, the runs added for the analysis of the shells used 26 vCPU-minutes.", "Of these, the runs added for the analysis of the band edges used 29 vCPU-minutes."]}}